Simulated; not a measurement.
{"formula": "WMo3Se8", "space_group": "P-6m2", "property": "barrier to an ion's migration", "of": {"ion": "Se", "charge": -2, "mechanism": "interstitial", "path": "the easiest"}, "method": {"name": "a search for hops in the learned potential PET-MAD, which gave no path to be calculated in r²SCAN+rVV10", "program": "UPET 0.3.1 and ASE 3.30", "known_error": "For insulators' own interstitials we have compared only four barriers with measurements, and plain r²SCAN was 0.2 to 0.4 eV too low for F in three fluorites, and 0.06 for Ag in AgBr."}, "notes": ["Within one search, any second potential only recalculates the energies, with no atom moved, and its figures aren't given here.", "The values leave out spin–orbit coupling."], "caution": "The crystal's structure or ground state is in some doubt; see the notes after the results.", "values": {"barrier_eV": null}, "structure": {"cell": {"a": 3.304, "c": 26.215}, "sites": [["W", "1a", 0, 0, 0], ["Mo", "1b", 0, 0, 0.5], ["Mo", "2h", "1/3", "2/3", 0.2502], ["Se", "2g", 0, 0, 0.187], ["Se", "2g", 0, 0, 0.3135], ["Se", "2h", "1/3", "2/3", 0.0635], ["Se", "2h", "1/3", "2/3", 0.4368]], "relaxed_in": "r²SCAN+rVV10", "starting_structure": "an ordered model of a disordered alloy, made by putting other elements into a structure from the Materials Project or the Crystallography Open Database and relaxing it with the learned potential PET-OMat"}, "ground_state": {"method": "r²SCAN+rVV10", "program": "dft", "energy_above_hull_meV_per_atom": 0, "magnetic_order": "none"}, "notes_on_the_results": {"notes": ["No barrier is given, since in the learned potential PET-MAD the atoms round the interstitial rearrange too far for it to be followed from site to site. That rests on structures that the potential relaxed and DFT didn't.", "The remaining notes are on the crystal's structure and ground state.", "At its size, the gap in r²SCAN+rVV10 is typically 20 to 40% too narrow, by our tests, and can be under half the real one."]}, "run_times": {"this_property": ["The learned potential PET-MAD, relaxations and nudged elastic bands for an interstitial's hops, unfinished (109 atoms): 2.6 min on 16 vCPUs (Intel Xeon)."]}}